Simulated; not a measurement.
{"film": "Rh", "face": "Rh(111)", "precursor": "Rh(CH2CHCH2)(CO)2", "co_reactants": ["HCOOH"], "about": "A calculated cycle of thermal atomic layer deposition (ALD), in growth on one face of the film itself, so it says nothing of nucleation on another material. Its values are calculated, and use a measurement only where they say so. The precursor and the process may never have been tried, and volatility wasn't calculated. * marks an adsorbed species, (g) a gas and (s) a solid. Formulas show which atoms are joined, and no multiple bonds.", "caveat": "In rev-vdW-DF2's tests of this slab with Cl, CO and an adatom, a finer k-mesh than the energies' moved an energy of adsorption by up to 0.01 eV (0.6%), a wider cell (where the site was the same) by 0.04 eV (2.1%), and more held layers by 0.06 eV (3.0%), where the percentages are of those energies' mean size. The clean slab has no moment in rev-vdW-DF2, but r²SCAN+rVV10 has a magnetic state that is 3 meV an atom lower, which isn't used.", "series": ["Thermal ALD on Rh(111) with HCOOH, in which the metal's precursor changes", "Thermal ALD on Rh(111) from Rh(CH2CHCH2)(CO)2, in which the co-reactant changes", "Thermal ALD from Rh(CH2CHCH2)(CO)2 and HCOOH, in which the film or its face changes"], "conditions": "Rh(CH2CHCH2)(CO)2 at 10 Pa for 2 s, then HCOOH at 100 Pa for 10 s, each followed by 5 s in vacuum.", "method": {"slab": "The slab was cut from the crystal at rev-vdW-DF2's lattice (a = 3.811 Å), and is 6.6 Å thick, with its lowest 50% of atoms held.", "dft": "Plane-wave PAW DFT in our DFT code. Each adsorbed fragment and each step was calculated alone on a slab about 11 to 14 Å wide. Learned potentials proposed poses and paths, and rev-vdW-DF2 gave the structures and the adsorbates' harmonic vibrations. r²SCAN+rVV10, optB88-vdW and RPBE are single points on those. optB88-vdW is close kin to rev-vdW-DF2, so their agreement shows little. RPBE has no dispersion, and can leave a molecule unbound on those structures, which acts as a false barrier to its landing, so its kinetics means little for bulky precursors.", "network": "The steps were listed by rule: the loss of each ligand, the scissions of small fragments, chosen transfers of H and of ligands, and the ways to volatile products. A step outside that list may be faster. A metal complex or silane that any of our cycles doses is taken only in the pose in which it lands, even where a step makes it on the face. Some have a form that is lower by 0.2 to about 2 eV, so such a step can be far too slow. A larger ligand breaks down only by the one or two routes that a rough search with the learned potential PET-MAD found easiest, and takes H in one order. That choice matters: for one Ru precursor, adding other cycles' carbon fragments cut the growth 7 to 600 times, and the precursor's own deposition thousands of times.", "rates": "Harmonic transition-state theory, on the adsorbates' own modes less a saddle's lowest, with those under 50 cm⁻¹ raised to that, and ideal gases with their full entropy. There's no tunnelling, and equivalent paths count once. Diffusion and a molecule's landing in its adsorbed state are assumed to have no barrier. An atom joins or leaves a solid, with no barrier, as a bare adatom. On a flat face a lone one usually lies well above the solid, so the last ligand may leave more easily at a real step or island. A metal atom can also do so with one of the face's O, as at a kink, and in a further run with one halogen. Either can give etching, which may or may not be real. Where DFT's layers of a compound film's own elements, or of Al or Zn, gather into islands, atoms also pass straight between those and the solids, which can speed etching as well as growth, though a step's values are a lone adatom's. Other atoms first have to leave theirs.", "simulation": "Our own mean-field rate equations, with 15 sites a nm² and nothing fitted to measurements, ran from the clean face for up to 100 cycles. Residues can go on building up for thousands, so even a growth that isn't marked as still changing may later fall, or stop. By-products never return, one with a metal, Si or B but no C or H leaves no faster than its vapour pressure in that functional allows (where it isn't also a reactant, and the calculated solids and 100 Pa of O2 can make it up; RPBE's is often many powers of ten above the others', and can give false etching), and the face keeps its structure. In a cycle, residues stay on top and block the face, and a solid that their chemical potentials favour is only noted. The precursor was also run by itself, on the steps that all its cycles on this face share, and once more with its metal's carbides, nitrides, oxides and phosphides free to grow and one atomic layer of the film within reach. Any carbon of its own can also become graphite, with no barrier, in a third such run, and in no other. In those three its own O, and its N except on a nitride, are crowded as its other fragments are. No other solid has a surface of its own, so the model can miss the growth of an oxide that ends a real window. The cycles ended sooner only where they repeated exactly, or were very slow to integrate. Any others are marked as still changing if their deposit varied by over 5% plus 0.005 atoms a nm² in the last 30, unless they swing. A swing's mean can depend on the time steps. Bare foreign adatoms that are under 1e-20 a site name no solid, unless the face also holds islands of them, or bare carbon chains.", "crowding": "A fragment's binding weakens as in DFT's layers of it, or of one with the same two or more atoms other than H, and steeply beyond the densest, which a small cell can make too sharp for a large ligand. Any other, and NH3, is raised by the layer's spreading pressure times its van der Waals footprint, and if it's volatile by at most its binding. Any attraction in DFT's layers is left out, unless single atoms gather into islands. A gas with a calculated vapour pressure counts as volatile above 1e-4 Pa, a sharp switch that can itself start or stop the growth. Only this cycle's own layers lend their curves, so another cycle on this face may crowd the same fragment differently. A molecule that may lie on top of the layer takes almost no room, so one that evaporates slowly can pile up past a layer. A metal complex's saddle is raised as its reactants are, and any other by the mean of its two sides. There are no hydrogen bonds between unlike species, so NH3 and H2O are hindered too much. In 5678 of our rev-vdW-DF2 calculations of a fragment or a saddle in a layer of another, made after this rule was chosen, the mean rise was 0.52 eV, and 0.80 eV by this rule, whose mean error was 0.50 eV (77% of the rises' mean size). 40% of those layers were of O, CO, Cl or F, and 75% on pure metals. A full layer can jam, since a step's products need their whole size in it, which can give a false lack of growth. Growth can be very sensitive to those sizes: making one residue 7% smaller cut one cycle's a hundredfold, and giving fragments that differ only in H their own sizes, in place of one, moved some onsets by over 200 K, in several functionals alike. The model also assumes that H crowds only H, that bare metal atoms crowd only each other, that a co-reactant's own O, N, halogen, Si, B, Al or Zn species crowd only each other (but for O beside a halide or oxide precursor), and that all the rest crowd each other. In DFT's layers those groups do crowd each other. The assumption stands in for a real layer's defects and for reactions on top of it, so the groups' amounts can add up to more than a real face holds. One further run has a single group. Where a layer was calculated in two cells, and its lone fragment binds more strongly in the wider one than in the narrower, that gain is left out, as is any smaller repulsion."}, "checks_against_measurements": ["This model missed our pass mark against published processes (70% of each outcome right, and temperatures within 50 K, better than guessing their median and 75% in order). So did an earlier version, whose cases guided its changes. It ran at its own doses, on flat faces, and is fitted to no case, but wasn't built blind to any. Growth counted, self-limited or not, at any temperature that the paper tried, unless one foreign solid stayed favoured. The figures are rev-vdW-DF2's. Its new cases are too few for a pass. Of 6 processes that grew the metal, it grew it in 3, but all of those are just old cases with one more dose. In 6 that grew an oxide or a nitride, it grew no metal, but nothing else either. For 7 precursors, its temperatures of decomposition were a mean 219 K from the published ones (42% of the absolute temperature; +162 K with its sign), or 120 K (23%; +40 K) if their carbon can become graphite, against 85 K for guessing their median. Many of the published ones are only upper bounds, and one is disputed. On the old cases, which are no test of the changes, it grew the metal in 19 of the 24 that did (RPBE in 4, and rev-vdW-DF2 in 2 if every adsorbate crowds every other), and wrongly in 3 of the 11 that didn't. It was off by 78 K (16%; +58 K) in 18 lowest reported temperatures of growth, against 47 K for guessing, and by 267 K (50%; +255 K) in 8 of decomposition, or 126 K (24%; +37 K) with graphite, against 86 K. Temperatures outside 50 to 650 °C count as those ends, and without graphite 9 of the 15 precursors didn't decompose below 650 °C. Most of the processes that grew the metal burn the ligands of Ru, Rh or Ir, and none confirms the model's growth from a chloride, or of a silicide or an aluminide.", "Against the tabulated enthalpies of 26 whole reactions of 12 precursors (halides, carbonyls and RuO₄), for each molecule of precursor, the mean absolute error was 1.57 eV (47% of the mean size) in rev-vdW-DF2, 1.59 (47%) in r²SCAN+rVV10, 1.94 (57%) in optB88-vdW and 1.76 (52%) in RPBE. Every one was too far uphill in every method, so the methods' spread doesn't show this error. VASP repeated three of them in all but RPBE, and was a further 0.05 to 0.36 eV uphill (2% to 13% of the error). In rev-vdW-DF2, 93 differences between them of over 0.3 eV (5.1 on average) were 15% off, and 95% had the right sign. So rev-vdW-DF2 missed our pass mark (0.5 eV and 15%). For 3 that burn two precursors' ligands, the mean absolute error was 5.53 eV (8.9% of the mean size) in rev-vdW-DF2, 4.46 (7.1%) in r²SCAN+rVV10, 5.67 (9.1%) in optB88-vdW and 4.88 (7.8%) in RPBE. So rev-vdW-DF2 missed our pass mark (the same).", "Against 15 barriers of small molecules on Ru, Rh, Ir and NiAl, derived from measurements (three are those of functionals that match molecular beams, one of them RPBE), the mean absolute error was 0.41 eV (46% of the mean size) in rev-vdW-DF2, 0.50 (55%) in r²SCAN+rVV10, 0.35 (39%) in optB88-vdW and 0.16 (18%) in RPBE. On average rev-vdW-DF2 put the 7 from the gas 0.56 eV (77%) too low, the 5 splittings on the surface 0.29 eV (31%) too low and the 3 recombinations 0.28 eV (22%) too high. In rev-vdW-DF2, 29 differences between them of over 0.2 eV (0.87 on average) were 58% off, and 86% had the right sign. So rev-vdW-DF2 missed our pass mark (0.2 eV and 25%, with differences under 50% off and 85% right in sign). RPBE met it. Trends between faces are barely tested. No measured case had a halogen, a precursor or a large ligand, or was on Mo or a silicide.", "Against 9 binding energies of H, O and small molecules on Ru, Rh and Ir, derived from measurements, the mean absolute error was 0.33 eV (29% of the mean size) in rev-vdW-DF2, 0.49 (43%) in r²SCAN+rVV10, 0.33 (29%) in optB88-vdW and 0.29 (25%) in RPBE. In rev-vdW-DF2, all of them were too strong. RPBE's error is mostly that of NH₃ and two alkanes, which it binds too weakly or not at all. In rev-vdW-DF2, 7 differences between them of over 0.2 eV (0.61 on average) were 25% off, and 100% had the right sign. So rev-vdW-DF2 missed our pass mark (0.2 eV and 25%, with differences under 50% off and 85% right in sign). Trends between faces are barely tested. No measured case had a halogen, a precursor or a large ligand, or was on Mo or a compound."], "this_network": {"fragments": 50, "steps": {"with a saddle": 83}, "layers": 12}, "how_steps_are_given": "Each functional's list is the reaction energy and the barrier (electronic, in eV), and log10 of the rate constant per second at 200, 300 and 400 °C. All are for the bare face, and count from reactants that lie apart, so crowding changes them. A rate is the constant times each reactant's coverage, and a landing's is for one site at its dose's pressure. The bonds and the prefactor are rev-vdW-DF2's, and the prefactor goes with the electronic barrier at 300 °C. The lists of fastest steps rank only scissions, chosen transfers and desorption, and not additions or most other reverse steps, which may be faster.", "cycle": {"simulation": "rev-vdW-DF2's at 200 °C", "outcome": "unlimited growth, with solid C favoured", "its last cycle's balance for each Rh atom, to two figures, without traces but with side reactions, which an endless supply of gas can make huge": "Rh(CH2CHCH2)(CO)2(g) + 12000 HCOOH(g) → Rh(s) + 12000 CO2(g) + 1.5 C2H2(g) + 46 CO(g) + 12000 H2(g) + 44 H2O(g)", "doubt": "For its gases to leave at 200 °C, the model's crowding has to weaken their binding: C2H2's by at least 1.1 eV. On a real face they may stay, or react in another way.", "route": "One closed route along that cycle's net flows, for one unit of Rh. Others run beside it, so its net reaction needn't be the balance.", "net": {"reaction": "Rh(CH2CHCH2)(CO)2(g) + 3/2 HCOOH(g) → Rh(s) + 3/2 CO2(g) + 3/2 C2H2(g) + 2 CO(g) + 5/2 H2(g)", "electronic energy, and free energy at 200, 300 and 400 °C with each gas at 1 bar, in eV": {"rev-vdW-DF2": [4.61, 0.84, 0.19, -0.46], "r²SCAN+rVV10": [5.0, 1.23, 0.58, -0.07], "optB88-vdW": [4.42, 0.64, 0.0, -0.65], "RPBE": [4.35, 0.58, -0.07, -0.72]}, "agreement": "The functionals disagree on the sign at 300 °C, where they differ by up to 0.65 eV, or 310% of its mean size.", "by_other_methods": {"about": "Enthalpy at 298 K, partly from measurement. The gases and the solid's free atoms are in each method, in Gaussians, with rev-vdW-DF2's vibrations. The atoms condense by their elements' measured enthalpies of sublimation (CRC Handbook, 2000), and a compound forms from its elements in rev-vdW-DF2. It has no spin–orbit coupling, whose lowering of a heavy atom would put deposition further downhill. No rate or simulation uses it. Against the tabulated enthalpies of 12 reductions of gaseous halides and oxides by H₂, the mean absolute error was 0.46 eV (20% of the mean size) in ωB97M-V, 0.55 (23%) in ωB97M(2) and 0.35 (15%) in CCSD(T). So ωB97M-V missed our pass mark (0.5 eV and 15%). On the 26 reactions by which the slabs' methods were checked, the mean absolute error was 0.72 eV (21% of the mean size) in ωB97M-V, 0.85 (25%) in ωB97M(2) and 0.32 (9.4%) in CCSD(T). On the 3 that burn ligands, the mean absolute error was 1.68 eV (2.7% of the mean size) in ωB97M-V, 1.68 (2.7%) in ωB97M(2) and 0.32 (2.1%) in CCSD(T) (on the 1 that gave a value). No scored case had Rh or Ir.", "enthalpy_at_25_°C_eV": {"CCSD(T)": 3.13, "ωB97M-V": 2.95, "ωB97M(2)": 3.42}}}, "doses": [{"dose": "Rh(CH2CHCH2)(CO)2", "sum": "Rh(CH2CHCH2)(CO)2(g) + CH3C* + CH* → Rh(s) + 3/2 C2H2(g) + CCHC* + 2 CO(g) + 5/2 H2(g)", "steps": [{"step": "Rh(CH2CHCH2)(CO)2(g) → Rh(CH2CHCH2)(CO)2*", "rev-vdW-DF2": [-3.27, 0.0, 3.8, 3.7, 3.7], "r²SCAN+rVV10": [-3.78, 0.0, 3.8, 3.7, 3.7], "optB88-vdW": [-3.25, 0.0, 3.8, 3.7, 3.7], "RPBE": [-1.63, 0.0, 3.8, 3.7, 3.7]}, {"step": "Rh(CH2CHCH2)(CO)2* → Rh(CH2CHCH2)(CO)* + CO*", "rev-vdW-DF2": [-0.11, 0.25, 10.7, 11.1, 11.5], "r²SCAN+rVV10": [-0.1, 0.24, 10.8, 11.3, 11.6], "optB88-vdW": [-0.07, 0.26, 10.6, 11.1, 11.4], "RPBE": [-0.14, 0.22, 11.1, 11.5, 11.7], "bonds_at_the_saddle": "Rh–C 2.76 Å", "log10_prefactor": 13.4}, {"step": "Rh(CH2CHCH2)(CO)* → Rh(CH2CHCH2)* + CO*", "rev-vdW-DF2": [0.08, 0.19, 10.6, 11.0, 11.2], "r²SCAN+rVV10": [0.12, 0.2, 10.5, 10.9, 11.1], "optB88-vdW": [0.13, 0.2, 10.5, 10.9, 11.1], "RPBE": [0.06, 0.21, 10.4, 10.8, 11.1], "bonds_at_the_saddle": "Rh–O 3.15 Å", "log10_prefactor": 12.6}, {"step": "Rh(CH2CHCH2)* → Rh* + CH2CHCH2*", "rev-vdW-DF2": [0.16, 0.38, 8.5, 9.1, 9.5], "r²SCAN+rVV10": [0.1, 0.34, 9.0, 9.5, 9.8], "optB88-vdW": [0.17, 0.41, 8.1, 8.8, 9.2], "RPBE": [0.56, 0.82, 3.8, 5.2, 6.2], "bonds_at_the_saddle": "Rh–C 2.18 Å", "log10_prefactor": 12.4}, {"step": "CH2CHCH2* → CH2CHCH* + H*", "rev-vdW-DF2": [0.06, 0.53, 8.2, 9.0, 9.5], "r²SCAN+rVV10": [0.0, 0.5, 8.6, 9.3, 9.8], "optB88-vdW": [0.17, 0.66, 6.9, 7.9, 8.6], "RPBE": [0.19, 0.68, 6.7, 7.7, 8.4], "bonds_at_the_saddle": "C–H 1.60 Å", "log10_prefactor": 13.7}, {"step": "CH2CHCH* → CH2CHC* + H*", "rev-vdW-DF2": [-0.22, 0.32, 10.7, 11.1, 11.4], "r²SCAN+rVV10": [-0.28, 0.3, 10.9, 11.3, 11.5], "optB88-vdW": [-0.15, 0.4, 9.9, 10.4, 10.8], "RPBE": [-0.17, 0.38, 10.1, 10.6, 11.0], "bonds_at_the_saddle": "C–H 1.57 Å", "log10_prefactor": 13.9}, {"step": "CH2CHC* → CHCHC* + H*", "rev-vdW-DF2": [0.02, 0.55, 8.4, 9.2, 9.8], "r²SCAN+rVV10": [-0.09, 0.49, 9.1, 9.8, 10.3], "optB88-vdW": [0.13, 0.66, 7.2, 8.2, 9.0], "RPBE": [0.15, 0.68, 7.0, 8.1, 8.9], "bonds_at_the_saddle": "C–H 1.58 Å", "log10_prefactor": 14.1}, {"step": "CHCHC* → CCHC* + H*", "rev-vdW-DF2": [0.23, 0.75, 6.4, 7.6, 8.4], "r²SCAN+rVV10": [0.19, 0.75, 6.4, 7.6, 8.4], "optB88-vdW": [0.32, 0.84, 5.5, 6.8, 7.8], "RPBE": [0.29, 0.81, 5.8, 7.1, 8.0], "bonds_at_the_saddle": "C–H 1.63 Å", "log10_prefactor": 14.2}, {"step": "CH3C* → CH2C* + H*", "rev-vdW-DF2": [0.23, 0.87, 4.5, 5.9, 6.9], "r²SCAN+rVV10": [0.14, 0.82, 5.0, 6.4, 7.3], "optB88-vdW": [0.3, 0.96, 3.5, 5.1, 6.2], "RPBE": [0.42, 1.05, 2.5, 4.3, 5.5], "bonds_at_the_saddle": "C–H 1.61 Å", "log10_prefactor": 13.6}, {"step": "CO* → CO(g)", "times": "2", "rev-vdW-DF2": [2.1, 2.1, -5.7, -1.9, 0.7], "r²SCAN+rVV10": [2.3, 2.3, -7.8, -3.7, -0.8], "optB88-vdW": [2.0, 2.0, -4.6, -1.0, 1.5], "RPBE": [1.58, 1.58, -0.2, 2.7, 4.6], "log10_prefactor": 16.6}, {"step": "2 CH* → C2H2*", "times": "1/2", "rev-vdW-DF2": [0.46, 1.14, 0.6, 2.8, 4.3], "r²SCAN+rVV10": [0.57, 1.21, -0.1, 2.1, 3.7], "optB88-vdW": [0.4, 1.13, 0.7, 2.9, 4.4], "RPBE": [0.4, 1.13, 0.8, 2.9, 4.4], "bonds_at_the_saddle": "C–C 2.31 Å", "log10_prefactor": 12.8}, {"step": "Rh* → Rh(s)", "reaction_energy_eV": {"rev-vdW-DF2": -1.55, "r²SCAN+rVV10": -1.62, "optB88-vdW": -1.47, "RPBE": -1.36}}, {"step": "CH2C* + H* → CH2CH*", "rev-vdW-DF2": [0.48, 0.61, 6.5, 7.7, 8.5], "r²SCAN+rVV10": [0.53, 0.65, 6.1, 7.3, 8.2], "optB88-vdW": [0.44, 0.61, 6.5, 7.7, 8.5], "RPBE": [0.45, 0.6, 6.6, 7.8, 8.6], "bonds_at_the_saddle": "C–H 1.48 Å", "log10_prefactor": 13.1}, {"step": "CH2CH* → C2H2* + H*", "rev-vdW-DF2": [-0.42, 0.22, 11.4, 11.7, 11.9], "r²SCAN+rVV10": [-0.46, 0.21, 11.4, 11.7, 11.9], "optB88-vdW": [-0.37, 0.27, 10.8, 11.2, 11.5], "RPBE": [-0.35, 0.28, 10.8, 11.1, 11.4], "bonds_at_the_saddle": "C–H 1.50 Å", "log10_prefactor": 13.6}, {"step": "C2H2* → C2H2(g)", "times": "3/2", "rev-vdW-DF2": [2.86, 2.86, -13.0, -7.8, -4.2], "r²SCAN+rVV10": [3.15, 3.15, -16.1, -10.4, -6.4], "optB88-vdW": [2.71, 2.71, -11.5, -6.6, -3.1], "RPBE": [2.1, 2.1, -5.0, -1.2, 1.5], "log10_prefactor": 17.3}, {"step": "2 H* → H2*, with no saddle by assumption", "times": "5/2", "note": "Many starts of H2* fell apart as they relaxed on the learned potential PET-MAD, so the simulation lets it split and rejoin with no saddle, beside any path that has one. DFT didn't test that.", "reaction_energy_eV": {"rev-vdW-DF2": 0.57, "r²SCAN+rVV10": 0.62, "optB88-vdW": 0.53, "RPBE": 0.53}}, {"step": "H2* → H2(g)", "times": "5/2", "rev-vdW-DF2": [0.47, 0.47, 9.4, 10.2, 10.7], "r²SCAN+rVV10": [0.65, 0.65, 7.4, 8.6, 9.3], "optB88-vdW": [0.39, 0.39, 10.3, 10.9, 11.3], "RPBE": [0.22, 0.22, 12.0, 12.3, 12.6], "log10_prefactor": 14.3}]}, {"dose": "HCOOH", "sum": "3/2 HCOOH(g) + CCHC* → 3/2 CO2(g) + CH3C* + CH*", "steps": [{"step": "HCOOH(g) → HCOOH*", "times": "3/2", "rev-vdW-DF2": [-0.74, 0.0, 5.1, 5.0, 5.0], "r²SCAN+rVV10": [-0.93, 0.0, 5.1, 5.0, 5.0], "optB88-vdW": [-0.77, 0.0, 5.1, 5.0, 5.0], "RPBE": [-0.09, 0.0, 2.2, 2.2, 2.2]}, {"step": "HCOOH* → HCOO* + H*", "times": "3/2", "rev-vdW-DF2": [-0.62, 0.4, 10.5, 11.0, 11.3], "r²SCAN+rVV10": [-0.79, 0.4, 10.6, 11.0, 11.3], "optB88-vdW": [-0.61, 0.41, 10.4, 10.9, 11.2], "RPBE": [-0.42, 0.46, 9.9, 10.4, 10.9], "bonds_at_the_saddle": "O–H 1.58 Å", "log10_prefactor": 14.5}, {"step": "HCOO* → CO2* + H*", "times": "3/2", "rev-vdW-DF2": [0.16, 0.89, 5.1, 6.5, 7.5], "r²SCAN+rVV10": [0.25, 0.8, 6.0, 7.2, 8.1], "optB88-vdW": [0.2, 1.0, 3.9, 5.5, 6.7], "RPBE": [-0.25, 1.02, 3.7, 5.4, 6.5], "bonds_at_the_saddle": "C–H 1.42 Å", "log10_prefactor": 14.3}, {"step": "CO2* → CO2(g)", "times": "3/2", "rev-vdW-DF2": [0.17, 0.17, 12.3, 12.4, 12.5], "r²SCAN+rVV10": [0.27, 0.27, 11.3, 11.6, 11.8], "optB88-vdW": [0.23, 0.23, 11.7, 11.9, 12.1], "RPBE": [-0.11, 0.0, 13.0, 13.1, 13.1], "log10_prefactor": 14.0}, {"step": "CCHC* + H* → CHCHC*", "rev-vdW-DF2": [-0.23, 0.52, 7.6, 8.6, 9.3], "r²SCAN+rVV10": [-0.19, 0.57, 7.2, 8.2, 9.0], "optB88-vdW": [-0.32, 0.52, 7.6, 8.6, 9.3], "RPBE": [-0.29, 0.52, 7.6, 8.6, 9.3], "bonds_at_the_saddle": "C–H 1.63 Å", "log10_prefactor": 13.2}, {"step": "CHCHC* → CHC* + CH*", "rev-vdW-DF2": [-0.07, 1.14, 2.0, 4.1, 5.5], "r²SCAN+rVV10": [-0.16, 1.19, 1.5, 3.6, 5.1], "optB88-vdW": [0.0, 1.17, 1.7, 3.8, 5.2], "RPBE": [-0.01, 1.18, 1.6, 3.7, 5.2], "bonds_at_the_saddle": "C–C 2.00 Å", "log10_prefactor": 14.1}, {"step": "CHC* + H* → C2H2*", "rev-vdW-DF2": [-0.27, 0.7, 6.0, 7.3, 8.3], "r²SCAN+rVV10": [-0.17, 0.75, 5.4, 6.8, 7.8], "optB88-vdW": [-0.4, 0.7, 6.0, 7.3, 8.3], "RPBE": [-0.39, 0.7, 6.0, 7.3, 8.2], "bonds_at_the_saddle": "C–H 1.61 Å", "log10_prefactor": 13.5}, {"step": "C2H2* + H* → CH2CH*", "rev-vdW-DF2": [0.42, 0.63, 6.1, 7.3, 8.2], "r²SCAN+rVV10": [0.46, 0.67, 5.7, 7.0, 7.9], "optB88-vdW": [0.37, 0.64, 6.0, 7.3, 8.1], "RPBE": [0.35, 0.62, 6.2, 7.4, 8.3], "bonds_at_the_saddle": "C–H 1.50 Å", "log10_prefactor": 12.9}, {"step": "CH2CH* → CH2C* + H*", "rev-vdW-DF2": [-0.48, 0.13, 12.3, 12.5, 12.6], "r²SCAN+rVV10": [-0.53, 0.12, 12.4, 12.6, 12.6], "optB88-vdW": [-0.44, 0.17, 11.9, 12.1, 12.2], "RPBE": [-0.45, 0.15, 12.1, 12.3, 12.4], "bonds_at_the_saddle": "C–H 1.48 Å", "log10_prefactor": 13.6}, {"step": "CH2C* + H* → CH3C*", "rev-vdW-DF2": [-0.23, 0.64, 6.2, 7.5, 8.4], "r²SCAN+rVV10": [-0.14, 0.68, 5.8, 7.1, 8.1], "optB88-vdW": [-0.3, 0.66, 6.1, 7.3, 8.2], "RPBE": [-0.42, 0.64, 6.3, 7.5, 8.4], "bonds_at_the_saddle": "C–H 1.61 Å", "log10_prefactor": 13.1}]}]}, "competing_reactions": {"fastest_steps_of_each_reactant_and_ligand": {"Rh(CH2CHCH2)(CO)2*": [{"step": "Rh(CH2CHCH2)(CO)2* → Rh(CH2CHCH2)(CO)* + CO*", "values": "as above"}, {"step": "Rh(CH2CHCH2)(CO)2* → Rh(CO)2* + CH2CHCH2*", "note": "Its top is the highest of several saddles.", "rev-vdW-DF2": [-0.18, 0.53, 7.6, 8.4, 9.0], "r²SCAN+rVV10": [-0.3, 0.5, 7.9, 8.7, 9.2], "optB88-vdW": [-0.08, 0.61, 6.8, 7.8, 8.4], "RPBE": [0.23, 0.93, 3.4, 4.9, 6.0], "bonds_at_the_saddle": "Rh–C 2.20 Å", "log10_prefactor": 13.1}, {"step": "Rh(CH2CHCH2)(CO)2* → Rh(CH2CHCH)(CO)2* + H*", "rev-vdW-DF2": [-0.18, 0.69, 6.8, 7.7, 8.4], "r²SCAN+rVV10": [-0.32, 0.57, 8.0, 8.7, 9.3], "optB88-vdW": [-0.02, 0.89, 4.6, 5.9, 6.8], "RPBE": [0.27, 1.21, 1.2, 3.1, 4.5], "bonds_at_the_saddle": "C–H 1.56 Å", "log10_prefactor": 13.8}, {"step": "Rh(CH2CHCH2)(CO)2* → Rh(CH2CHCH2)(CO)2(g)", "rev-vdW-DF2": [3.27, 3.27, -15.7, -9.8, -5.7], "r²SCAN+rVV10": [3.78, 3.78, -21.2, -14.3, -9.5], "optB88-vdW": [3.25, 3.25, -15.5, -9.7, -5.5], "RPBE": [1.63, 1.63, 1.7, 4.6, 6.6], "log10_prefactor": 18.9}], "HCOOH*": [{"step": "HCOOH* → HCOO* + H*", "values": "as above"}, {"step": "HCOOH* → HCOOH(g)", "rev-vdW-DF2": [0.74, 0.74, 9.0, 10.2, 11.1], "r²SCAN+rVV10": [0.93, 0.93, 6.9, 8.5, 9.6], "optB88-vdW": [0.77, 0.77, 8.6, 9.9, 10.8], "RPBE": [0.09, 0.09, 13.0, 13.1, 13.1], "log10_prefactor": 16.7}, {"step": "HCOOH* → COOH* + H*", "rev-vdW-DF2": [-0.59, 0.46, 8.2, 9.0, 9.6], "r²SCAN+rVV10": [-0.75, 0.41, 8.8, 9.5, 10.0], "optB88-vdW": [-0.5, 0.49, 7.8, 8.7, 9.3], "RPBE": [-0.41, 0.62, 6.5, 7.6, 8.3], "bonds_at_the_saddle": "C–H 1.15 Å", "log10_prefactor": 13.0}], "CH2CHCH2*": [{"step": "CH2CHCH2* → CH2CHCH* + H*", "values": "as above"}], "CO*": [{"step": "CO* → CO(g)", "values": "as above"}, {"step": "CO* → C* + O*", "rev-vdW-DF2": [0.96, 2.8, -16.9, -11.8, -8.2], "r²SCAN+rVV10": [0.79, 2.83, -17.2, -12.1, -8.4], "optB88-vdW": [1.0, 2.84, -17.4, -12.2, -8.5], "RPBE": [1.24, 3.04, -19.5, -13.9, -10.0], "bonds_at_the_saddle": "C–O 1.86 Å", "log10_prefactor": 12.8}]}, "the_precursor_alone": {"about": "One dose and purge of the precursor on the clean face at 400 °C, in rev-vdW-DF2's simulation.", "gases_given_off_less_taken_up_per_nm2": {"CO(g)": 610, "C2H2(g)": 450, "H2(g)": 310, "Rh(CH2CHCH2)(CO)2(g)": -300, "CH3CHCH2(g)": 0.23}, "left_on_each_nm2": {"CCHC*": 3.6, "C2*": 0.52, "C*": 0.12}, "one_of_its_routes": "Rh(CH2CHCH2)(CO)2(g) → Rh(s) + 3/2 C2H2(g) + 2 CO(g) + H2(g)", "steps": [{"step": "Rh(CH2CHCH2)(CO)2(g) → Rh(CH2CHCH2)(CO)2*", "values": "as above"}, {"step": "Rh(CH2CHCH2)(CO)2* → Rh(CH2CHCH2)(CO)* + CO*", "values": "as above"}, {"step": "Rh(CH2CHCH2)(CO)* → Rh(CH2CHCH2)* + CO*", "values": "as above"}, {"step": "Rh(CH2CHCH2)* → Rh* + CH2CHCH2*", "values": "as above"}, {"step": "CH2CHCH2* → CH2CHCH* + H*", "values": "as above"}, {"step": "CH2CHCH* → CH2CHC* + H*", "values": "as above"}, {"step": "CH2CHC* → CHCHC* + H*", "values": "as above"}, {"step": "CHCHC* → CCHC* + H*", "values": "as above"}, {"step": "CCHC* → CHC* + C*", "rev-vdW-DF2": [-0.02, 1.13, 2.1, 4.2, 5.6], "r²SCAN+rVV10": [-0.18, 1.13, 2.2, 4.2, 5.6], "optB88-vdW": [0.04, 1.13, 2.2, 4.2, 5.6], "RPBE": [0.07, 1.18, 1.6, 3.7, 5.2], "bonds_at_the_saddle": "C–C 2.15 Å", "log10_prefactor": 14.1}, {"step": "CHC* + H* → C2H2*", "values": "as above"}, {"step": "CO* → CO(g)", "times": "2", "values": "as above"}, {"step": "C* + H* → CH*", "rev-vdW-DF2": [-0.28, 0.74, 5.5, 6.9, 7.8], "r²SCAN+rVV10": [-0.17, 0.82, 4.7, 6.2, 7.3], "optB88-vdW": [-0.35, 0.74, 5.5, 6.9, 7.9], "RPBE": [-0.37, 0.73, 5.6, 7.0, 8.0], "bonds_at_the_saddle": "C–H 1.61 Å", "log10_prefactor": 13.4}, {"step": "2 CH* → C2H2*", "times": "1/2", "values": "as above"}, {"step": "C2H2* → C2H2(g)", "times": "3/2", "values": "as above"}, {"step": "2 H* → H2*, with no saddle by assumption", "values": "as above"}, {"step": "H2* → H2(g)", "values": "as above"}, {"step": "Rh* → Rh(s)", "values": "as above"}]}, "by_thermodynamics": {"about": "Each reactant's most favourable overall reaction by itself or with the film, whatever its rate, among the calculated solids and this network's gases, by rev-vdW-DF2's free energy at 300 °C.", "Rh(CH2CHCH2)(CO)2": {"reaction": "Rh(CH2CHCH2)(CO)2(g) → Rh(s) + 11/4 C(s) + CO2(g) + 5/4 CH4(g)", "electronic energy, and free energy at 200, 300 and 400 °C with each gas at 1 bar, in eV": {"rev-vdW-DF2": [-2.98, -3.39, -3.47, -3.55], "r²SCAN+rVV10": [-3.1, -3.51, -3.59, -3.67], "optB88-vdW": [-2.92, -3.33, -3.41, -3.49], "RPBE": [-2.18, -2.58, -2.67, -2.74]}, "agreement": "The functionals agree on the sign at 300 °C, where they differ by up to 0.92 eV, or 28% of its mean size."}, "HCOOH": {"reaction": "HCOOH(g) → 3/4 CO2(g) + 1/4 CH4(g) + 1/2 H2O(g)", "electronic energy, and free energy at 200, 300 and 400 °C with each gas at 1 bar, in eV": {"rev-vdW-DF2": [-0.48, -0.78, -0.84, -0.9], "r²SCAN+rVV10": [-0.51, -0.81, -0.87, -0.93], "optB88-vdW": [-0.5, -0.8, -0.86, -0.92], "RPBE": [-0.62, -0.92, -0.98, -1.04]}, "agreement": "The functionals agree on the sign at 300 °C, where they differ by up to 0.14 eV, or 16% of its mean size."}}, "decomposition_in_the_gas": {"method": "Single points in Gaussian bases in our DFT code, on PBE0-D3(BJ) structures, for the single steps that a search with the learned potential OrbMol-v2 found likeliest. Saddles have transition-state theory's rates, and bonds that break without one a ceiling, from rejoining at every collision. The rates are for 10 Pa of the vapour in 100 Pa of N2, and are forward ones alone, so less is lost where the products rejoin. Surfaces, chains and routes of several steps aren't counted, and can be far faster. Against 5 measured rates of silanes' and aluminium alkyls' eliminations at high pressure, the rates were off by a mean factor of 18.1 in ωB97M-V, 19.8 in PBE0-D3(BJ) and 86.0 in r²SCAN-D4. As free-energy barriers, in ωB97M-V, 8 differences between them of over 0.2 eV (0.68 on average) were 29% off, and 100% had the right sign. So ωB97M-V missed our pass mark (tenfold, with differences under 50% off and 85% right in sign). No transition metal's rate was checked, nor the slowing at low pressure. These rates aren't in the simulation.", "Rh(CH2CHCH2)(CO)2": {"fastest_at_400_°C": "Rh(CH2CHCH2)(CO)2 → Rh(CH2CHCH2)(CO) + CO", "log10 of a ceiling on the calculated channels' forward rate per second at 200, 300 and 400 °C": {"ωB97M-V": [-1.3, 1.8, 3.7], "PBE0-D3(BJ)": [-3.8, 0.0, 2.5], "r²SCAN-D4": [-5.3, -1.3, 1.5], "ωB97M(2)": [-3.3, 0.4, 2.8], "CCSD(T)": [-2.2, 1.2, 3.3]}}, "HCOOH": {"fastest_at_400_°C": "HCOOH → H2O + CO", "log10 of the calculated channels' forward rate per second at 200, 300 and 400 °C": {"ωB97M-V": [-18.4, -13.1, -9.4], "PBE0-D3(BJ)": [-18.0, -12.8, -9.1], "r²SCAN-D4": [-16.7, -11.7, -8.2], "ωB97M(2)": [-18.3, -13.0, -9.3], "CCSD(T)": [-18.4, -13.1, -9.3]}}}}, "simulated_growth": {"about": "Simulated every 25 °C. Growth is the metal's atoms a nm² in the last cycle, and counts from 0.15. It's unlimited, as in chemical vapour deposition, if it's over 30 or if a dose of the precursor by itself still deposits over a quarter as much after 200 to 1,900 s of it, on the shared steps, which lack any traps or routes that this cycle's add. That deposit may then still be changing, by tenfold or more. What one reactant deposits otherwise is named at about that share, and etching is a net loss of the metal. Such rates assume an endless supply of gas. Self-limited growth needn't be saturated, since the cycle may clear the residues that stop a reactant by itself. A window is where growth is self-limited, the metal's share of the deposit is within 9 at.% of the film's, the precursor doesn't go on depositing with its residues, and no foreign solid is named. One is named only if it's favoured at the end of every dose (in unlimited growth, of the precursor's), among the elements and the incomplete set of compounds, nearly all binary, that were calculated. The face also has to hold over one atom a nm² of each of its foreign elements, even if only in whole ligands, so a solid may be favoured within a window too. Of several, the one that gains most for each of its atoms is named, though another may be more stable. All four functionals put every checked deposition from a halide, a carbonyl or RuO4 too far uphill, by about half of its enthalpy's mean size, so a lack of growth, or etching, may be false even where they agree.", "doubt": "The precursor's carbon has no sink in the model's main runs, so any that stays shuts the face, and limits the growth by assumption. A lack of deposition by the precursor alone, or a window's upper end, is therefore no sign that it's stable. In the other limit, if its carbon can also become graphite with no barrier, which may be too easy, the precursor alone first goes on depositing at 200 °C in rev-vdW-DF2. Only bare C atoms and chains become graphite, so any other fragments can jam the face, and delay that by over 100 K.", "rev-vdW-DF2": {"outcomes": {"50 to 175 °C": "no growth of Rh, with solid C favoured", "200 to 650 °C": "unlimited growth, with solid C favoured"}, "°C": [100, 150, 200, 250, 300, 350, 400], "Rh in a cycle": [0, 0.021, 0.21, 1.2, 13, 78, 300], "Rh from the precursor alone, with no sink for its carbon": [0, 0, 0.053, 1.2, 13, 77, 300], "Rh from the precursor alone, if its residues can form solids, and its carbon graphite, with no barrier": [0, 0, 4.1, 6.1, 40, 430, 3400], "C left in broken ligands by its first dose": [7.2, 12, 12, 12, 12, 12, 12], "at_175_°C_where_the_cycles_give_no_growth": {"left_on_each_nm2": {"CCHC*": 2.9, "O*": 1.9, "CH3C*": 1.9, "CH*": 0.21}, "most_limiting_step": "C2H2* → C2H2(g), in the dose and purge of Rh(CH2CHCH2)(CO)2. Its barrier on the bare face is 2.86 eV. Made ten times faster both ways, it raises the growth a few cycles later from 0.1 to 0.24, the most of 19 tried that pile up no residue. Over the last 20 of 200 more cycles the mean growth is 0.24 with that haste, and 0.1 without."}}, "r²SCAN+rVV10": {"outcomes": {"50 to 200 °C": "no growth of Rh, with solid C favoured", "225 to 650 °C": "unlimited growth, with solid C favoured"}, "°C": [100, 150, 200, 250, 300, 350, 400], "Rh in a cycle": [0.026, 0, 0.13, 0.58, 6.7, 48, 220], "Rh from the precursor alone, with no sink for its carbon": [0.009, 0, 0.043, 0.53, 6.2, 46, 220], "Rh from the precursor alone, if its residues can form solids, and its carbon graphite, with no barrier": [0.009, 0, 0.085, 5.0, 18, 170, 1400], "C left in broken ligands by its first dose": [7.1, 7.9, 12, 12, 12, 12, 12], "at_200_°C_where_the_cycles_give_no_growth": {"left_on_each_nm2": {"CH3C*": 4.5, "O*": 2.2, "CCHC*": 1.6, "CH*": 0.15}, "most_limiting_step": "HCOOH* → HCOO* + H*, in the dose and purge of HCOOH. Its barrier on the bare face is 0.40 eV. Made ten times faster both ways, it raises the growth a few cycles later from 0.13 to 0.8, the most of 21 tried that pile up no residue. Over the last 20 of 200 more cycles the mean growth is 0.84 with that haste, and 0.13 without."}}, "optB88-vdW": {"outcomes": {"50 to 150 °C": "no growth of Rh, with solid C favoured", "175 °C": "self-limited growth, with solid C favoured", "200 to 650 °C": "unlimited growth, with solid C favoured"}, "°C": [100, 150, 200, 250, 300, 350, 400], "Rh in a cycle": [0, 0.076, 0.49, 4.8, 70, 610, 3100], "Rh from the precursor alone, with no sink for its carbon": [0, 0.0088, 0.18, 4.6, 69, 610, 3100], "Rh from the precursor alone, if its residues can form solids, and its carbon graphite, with no barrier": [0, 0.0099, 4.2, 9.3, 90, 940, 6900], "C left in broken ligands by its first dose": [7.5, 12, 12, 12, 12, 12, 12], "at_150_°C_where_the_cycles_give_no_growth": {"left_on_each_nm2": {"CH3C*": 5.3, "O*": 4.0, "CCHC*": 1.2, "CH*": 0.088}, "most_limiting_step": "HCOOH* → HCOO* + H*, in the dose and purge of HCOOH. Its barrier on the bare face is 0.41 eV. Made ten times faster both ways, it raises the growth a few cycles later from 0.076 to 0.17, the most of 20 tried that pile up no residue. Over the last 20 of 200 more cycles the mean growth is 0.14 with that haste, and 0.076 without."}}, "RPBE": {"outcomes": {"50 to 175 °C": "no growth of Rh, with solid C favoured", "200 to 650 °C": "unlimited growth, with solid C favoured"}, "°C": [100, 150, 200, 250, 300, 350, 400], "Rh in a cycle": [0, 0.024, 0.59, 9.3, 64, 180, 360], "Rh from the precursor alone, with no sink for its carbon": [0, 0.015, 0.54, 9.2, 64, 180, 360], "Rh from the precursor alone, if its residues can form solids, and its carbon graphite, with no barrier": [0, 0.043, 4.3, 22, 390, 9000, 140000], "C left in broken ligands by its first dose": [8.1, 10, 10, 9.8, 8.8, 7.5, 6.5], "at_175_°C_where_the_cycles_give_no_growth": {"left_on_each_nm2": {"CCHC*": 3.6}, "most_limiting_step": "CCHC* → CHC* + C*, in the dose and purge of Rh(CH2CHCH2)(CO)2. Its barrier on the bare face is 1.18 eV. Made ten times faster both ways, it raises the growth a few cycles later from 0.12 to 0.41, the most of 16 tried that pile up no residue. Over the last 20 of 200 more cycles the mean growth is 0.41 with that haste, and 0.12 without."}}, "rev-vdW-DF2, if every adsorbate crowds every other": {"50 to 175 °C": "no growth of Rh, with solid C favoured", "200 to 650 °C": "unlimited growth, with solid C favoured"}}, "one_simulated_cycle": {"about": "Cycle 7 of rev-vdW-DF2's simulation at 200 °C, on each nm². Only the largest amounts are given.", "doses": [{"dose": "Rh(CH2CHCH2)(CO)2", "gases_given_off_less_taken_up": {"H2(g)": 0.54, "CO(g)": 0.41, "C2H2(g)": 0.3, "Rh(CH2CHCH2)(CO)2(g)": -0.21, "H2O(g)": 0.023}, "left_after_its_purge": {"CCHC*": 3.9, "O*": 2.2, "CH3C*": 0.06}}, {"dose": "HCOOH", "gases_given_off_less_taken_up": {"HCOOH(g)": -2500, "CO2(g)": 2500, "H2(g)": 2500, "CO(g)": 9.0, "H2O(g)": 9.0}, "left_after_its_purge": {"CCHC*": 3.7, "O*": 2.3, "CH3C*": 0.29, "CH*": 0.21, "CHCHC*": 0.061}}]}, "simulated_window_up_to_400_°C": {"rev-vdW-DF2": "none", "r²SCAN+rVV10": "none", "optB88-vdW": "none", "RPBE": "none", "agreement": "No functional has one.", "rev-vdW-DF2, if every adsorbate crowds every other": "none", "self-limited growth, without the window's other conditions": {"rev-vdW-DF2": "none", "r²SCAN+rVV10": "none", "optB88-vdW": "175 °C", "RPBE": "none"}}}